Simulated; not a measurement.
{"formula": "Ca2Pd4Ga3Si", "space_group": "P-4m2", "property": "plasma frequency and Fermi velocity", "method": {"name": "r²SCAN", "program": "The DFT code and BoltzTraP2 26.3.1", "known_error": "In our tests on 28 metals, its plasma frequencies missed the measured ones by 13% in the median and were mostly too high, most of all in the magnets Fe and FeSn, at 1.7 and 2.6 times the measured."}, "notes": ["BoltzTraP2 interpolated the bands from 720 irreducible k-points. The sums over the Fermi surface are at 300 K, without spin–orbit coupling. The plasma frequency is Drude's, unscreened. All electrons are taken to have one mean free path λ, which isn't calculated. Correlations that make electrons heavier are left out."], "values": {"plasma_frequency_eV": 4.56, "rms_fermi_velocity_1e5_m_per_s": 5.28, "resistivity_times_mean_free_path_1e-16_ohm_m2": 13.6, "lowest_plasma_frequency_eV": 3.82, "highest_plasma_frequency_eV": 4.89, "resistivity_times_mean_free_path_along_best_axis_1e-16_ohm_m2": 11.1, "resistivity_times_mean_free_path_along_worst_axis_1e-16_ohm_m2": 24.2}, "structure": {"cell": {"a": 4.221, "c": 10.353}, "sites": [["Ca", "2g", 0, 0.5, 0.2561], ["Pd", "1a", 0, 0, 0], ["Pd", "1b", 0.5, 0.5, 0], ["Pd", "2g", 0, 0.5, 0.6268], ["Ga", "1c", 0.5, 0.5, 0.5], ["Ga", "2g", 0, 0.5, 0.8681], ["Si", "1d", 0, 0, 0.5]], "relaxed_in": "r²SCAN", "starting_structure": "a calculated one from the Alexandria database"}, "ground_state": {"method": "r²SCAN", "program": "dft", "energy_above_hull_meV_per_atom": 41, "magnetic_order": "none"}, "notes_on_the_results": {"notes": ["The plasma frequency is 4.89 eV in the ab plane and 3.82 along c, with a root mean square of 4.56. On their own k-mesh, these sums have 0.53 states per eV and atom at the Fermi level.", "The resistivity times λ is 11.1 × 10⁻¹⁶ Ω m² in the ab plane and 24.2 along c, with a harmonic mean of 13.6."]}, "run_times": {"this_property": ["r²SCAN single point with band energies (10 atoms, 256 k-points, bands at 50 k-points): 32 s on 4 vCPUs (AMD EPYC).", "r²SCAN single point with band energies, 6 runs (10 atoms, 256 k-points): from 15 s (bands at 126 k-points) to 30 s (bands at 720 k-points) on 16 vCPUs (AMD EPYC), summing to 2.5 min.", "BoltzTraP2, band interpolation and Boltzmann transport, 4 runs (10 atoms, 10 bands): from 6 s (50 irreducible k-points) to 11 s (720 irreducible k-points) on 4 vCPUs (AMD EPYC), summing to 31 s.", "Together these used 43 vCPU-minutes."]}}